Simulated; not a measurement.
{"formula": "CsRbBr2", "space_group": "P4/mmm", "property": "Bader charges", "method": {"name": "r²SCAN+rVV10, with Bader's analysis of the density", "program": "our DFT code", "known_error": "In our tests on over 100 crystals, our DFT code's and VASP's mean charges of an element differed by 0.01 e in the median, and by about 0.3 e at most, in perchlorates, where our DFT code's match a calculation with all the electrons."}, "notes": ["A Bader charge is not an oxidation state: in a salt it's usually smaller, and in an alloy it also counts how the atoms share the space.", "Our own script averages the atoms' charges, and gives any maximum of the density on a bond between two like atoms of a non-metal or metalloid to those atoms.", "The remaining notes are on the crystal's structure and ground state.", "The gap of a halide in r²SCAN+rVV10 is typically 25 to 35% too narrow, by our tests."], "structure": {"cell": {"a": 4.164, "c": 8.363}, "sites": [["Cs", "1a", 0, 0, 0], ["Rb", "1b", 0, 0, 0.5], ["Br", "2h", 0.5, 0.5, 0.261]], "relaxed_in": "r²SCAN+rVV10", "starting_structure": "a calculated one from the Alexandria database"}, "values": {"mean_charges_e": {"Cs": 0.82, "Rb": 0.84, "Br": -0.83}, "mean_basin_volumes_Å3": {"Cs": 35.8, "Rb": 28.0, "Br": 40.6}}, "ground_state": {"method": "r²SCAN+rVV10", "program": "our DFT code", "energy_above_hull_meV_per_atom": 4, "magnetic_order": "none"}, "run_times": {"this_property": ["Our DFT code, r²SCAN+rVV10 single point with Bader charges (4 atoms, 294 k-points): 7 s on 4 vCPUs (Intel Xeon)."]}}